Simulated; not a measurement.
{"material": "amorphous Fe₆₈B₁₂Ni₁₂C₈", "nominal_atomic_percent": {"B": 12.0, "C": 8.0, "Fe": 68.0, "Ni": 12.0}, "how_its_cells_were_made": "The learned potential PET-OMat-S 1.0 cooled 4 melts of about 100 atoms (starting temperature 2600 to 2900 K) at 71 to 80 K/ps, with its pressure corrected to DFT's, to 45% of their starting temperature, and then to 300 K in a few ps. VASP, in r²SCAN at one k-point, with collinear spin from a ferromagnetic start, then relaxed each glass's atoms and volume at 0 K. So fast a quench leaves more disorder than a real glass has, and the composition may really crystallise or unmix.", "cell": "Number 3 of 4. One cell's values scatter about the glass's.", "atoms_in_the_cell": {"B": 12, "C": 8, "Fe": 68, "Ni": 12}, "structure": {"method": "A learned potential's quench, relaxed in r²SCAN by VASP.", "cubic_cell_side_angstrom": 10.155, "positions_angstrom": {"B": [[2.64, 7.83, 3.51], [0.6, 6.8, 6.2], [2.94, 0.0, 0.33], [7.49, 4.43, 5.96], [2.5, 3.38, 7.18], [7.99, 5.51, 4.48], [0.59, 5.32, 2.13], [2.05, 1.83, 7.85], [5.17, 3.42, 9.57], [7.25, 6.94, 1.8], [2.71, 2.08, 3.18], [0.32, 0.03, 3.5]], "C": [[6.75, 9.24, 3.77], [4.83, 3.55, 4.83], [4.06, 7.02, 0.78], [9.99, 0.55, 9.67], [8.14, 9.66, 7.23], [9.74, 7.84, 9.36], [6.68, 6.06, 8.71], [0.35, 3.7, 4.91]], "Fe": [[6.15, 2.68, 6.07], [8.53, 4.15, 7.96], [0.74, 3.66, 8.63], [4.47, 0.41, 1.76], [7.16, 8.78, 5.79], [9.44, 0.19, 5.53], [6.91, 4.47, 10.05], [4.81, 8.88, 9.92], [4.37, 4.15, 2.94], [4.26, 5.01, 0.47], [6.87, 7.21, 3.93], [8.62, 9.57, 9.08], [6.09, 4.41, 7.71], [9.31, 8.05, 7.33], [9.5, 5.08, 5.89], [7.97, 2.71, 1.42], [3.12, 2.62, 1.3], [9.35, 4.15, 3.33], [6.94, 0.77, 4.87], [1.43, 1.59, 9.93], [9.05, 2.23, 9.5], [4.18, 1.89, 7.31], [5.2, 7.14, 5.97], [1.83, 4.07, 3.36], [1.69, 0.59, 1.92], [4.8, 6.41, 8.29], [6.71, 8.13, 8.37], [6.85, 0.3, 0.2], [0.44, 6.12, 8.3], [0.54, 2.53, 6.53], [8.65, 2.82, 5.32], [0.91, 1.92, 4.22], [4.82, 8.8, 3.82], [0.79, 8.42, 2.4], [9.04, 6.5, 2.68], [8.23, 1.49, 7.23], [1.66, 4.77, 5.95], [5.6, 2.66, 1.33], [1.79, 4.59, 0.49], [6.92, 4.99, 2.37], [4.22, 8.78, 7.53], [3.21, 8.58, 1.67], [3.48, 5.93, 4.44], [0.94, 9.11, 10.02], [4.63, 0.25, 5.66], [8.6, 8.27, 0.97], [4.94, 6.64, 2.51], [2.69, 7.4, 9.52], [8.63, 9.11, 3.38], [0.38, 2.85, 1.62], [2.68, 0.03, 3.88], [3.13, 2.68, 5.17], [6.19, 0.25, 7.64], [3.26, 3.09, 9.16], [2.77, 6.66, 6.86], [0.36, 0.51, 7.82], [4.59, 1.2, 9.62], [6.68, 2.29, 8.91], [8.38, 6.5, 9.43], [5.92, 5.1, 4.77], [9.33, 4.65, 0.5], [4.8, 1.75, 3.74], [9.41, 0.43, 1.33], [8.94, 1.53, 3.35], [7.37, 6.34, 6.75], [3.14, 8.38, 5.41], [0.83, 8.63, 4.92], [1.06, 6.34, 4.09]], "Ni": [[6.87, 2.98, 3.59], [2.74, 0.04, 8.54], [6.81, 0.76, 2.53], [4.1, 4.53, 6.46], [2.13, 0.46, 6.18], [9.02, 7.27, 5.07], [0.46, 6.74, 0.6], [2.71, 5.12, 8.45], [1.49, 8.48, 7.36], [6.02, 6.8, 0.29], [6.32, 8.71, 1.86], [2.49, 6.29, 2.05]]}}, "density": {"method": "The volume that VASP's r²SCAN gave after the learned potential's quench.", "known_error": "Against 31 measured amorphous metals it was 3% high on average, and its root-mean-square error in a change was 9%.", "g_per_cm3": 7.5}}